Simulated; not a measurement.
{"formula": "Sc3PdZn8", "space_group": "R3m", "property": "optical response and colour of a metal", "method": {"name": "r²SCAN", "program": "dft", "known_error": "In our tests on 21 metals, its reflectance near 633 nm missed the measured one by 4 percentage points in the median, but by 19 to 28 in copper, TiN and AuAl₂, and in an earlier test by 38 in VN."}, "notes": ["The spectrum is that of independent particles, without local fields or spin–orbit coupling. The free electrons' damping isn't calculated, but taken as 0.1 eV. The transitions between bands are smeared by 0.1 eV, and their lifetimes, which would smooth peaks and dips, are left out.", "A reflectance is a flat surface's at normal incidence, and the colour is that of its mirror reflection in daylight. They and ε are means over polarisations. The film is free-standing and has that mean ε, and the sunlight is AM1.5G. The sphere is far smaller than the wavelength, and a value for a range is a mean over photon energy.", "The lowest plasmon is taken as the first energy at which ε₁ rises through zero with an ε₂ under 2, or under 5 if that zero is sharp. The strongest peak of energy loss can lie far higher. Over 8 eV ε₁ often grazes zero, so the plasmon can be many eV wide, and another zero could have counted. Its energy hasn't been tested against measurement."], "structure": {"cell": {"a": 5.093, "c": 25.237}, "sites": [["Sc", "3a", 0, 0, 0], ["Sc", "3a", 0, 0, 0.1255], ["Sc", "3a", 0, 0, 0.5097], ["Pd", "3a", 0, 0, 0.6244], ["Zn", "3a", 0, 0, 0.3145], ["Zn", "3a", 0, 0, 0.8161], ["Zn", "9b", 0.1665, 0.8335, 0.8996], ["Zn", "9b", 0.1671, 0.8329, 0.3976]], "relaxed_in": "r²SCAN", "starting_structure": "a calculated one from the Alexandria database"}, "values": {"unscreened_plasma_energy_of_free_electrons_eV": 3.28, "least_unscreened_plasma_energy_over_polarisations_eV": 3.05, "polarisation_of_plasmon_and_onset": "none, as they are those of the mean ε", "lowest_plasmon_eV": 13.37, "interband_onset_eV": null, "reflectance_percent": {"450 nm": 47, "550 nm": 55, "633 nm": 60, "650 nm": 61}, "permittivity_at_633_nm": {"ε1": -6.3, "ε2": 18}, "interband_ε2": {"0.5 eV": 70, "0.75 eV": 60, "1 eV": 48, "1.25 eV": 32, "1.5 eV": 25, "2 eV": 18, "3 eV": 12, "5 eV": 13}, "plasmonic_quality_−ε1/ε2_at_633_nm": 0.35, "colour_CIELAB": {"L*": 79, "a*": 3, "b*": 8, "C*": 8}, "sunlight_absorbed_by_an_opaque_piece_percent": 39, "daylight_through_a_10_nm_film_percent": 30, "width_of_hyperbolic_range_eV": 0.0, "absorption_of_a_small_sphere_in_water_um2_per_um3": {"400 to 700 nm": 19, "700 to 1350 nm": 4.8}, "mean_interband_ε2_from_800_to_2500_nm": 45}, "ground_state": {"method": "r²SCAN", "program": "dft", "energy_above_hull_meV_per_atom": 16, "magnetic_order": "none"}, "notes_on_the_results": {"notes": ["The free electrons' plasma energy is 3.28 eV (3.4 across c and 3.1 along c). The mean ε₁ first rises through zero at 2.60 eV, but with an ε₂ of 12 that is too damped to count as a plasmon. The lowest zero that is sharp, or has little loss, is the plasmon at 13.37 eV.", "Up to 8 eV, the mean ε₂ of the transitions between bands has a local peak of 13 at 5.0 eV. It is already over 1 at 0.3 eV, the lowest energy that is looked at, so no onset is given. A clear window, in which it stays under 1 just above the plasmon, is looked for only where the plasmon lies under 5 eV.", "At 633 nm, depending on the polarisation, it reflects 61% across c and 58% along c, a contrast of 2 points by the unrounded values.", "The absorption of a small sphere of it in water has no strong, clear peak between 0.5 and 5 eV, but rises to 42 μm² per μm³ by 5 eV. The sphere's plasmon needs ε₁ near −3.5 and a small ε₂.", "From 3.11 eV to 3.71 eV, ε₁ is negative for one polarisation and positive for another, and that is the widest of several such stretches. But to count as hyperbolic it has to be larger in size than ε₂ in both, and no such range is 0.05 eV wide. Within that stretch it comes nearest at 3.28 eV, where ε is −2.0 + 11i across c and 1.3 + 10i along c."]}, "run_times": {"this_property": ["r²SCAN single point with independent-particle optics (12 atoms, 392 k-points, 154 bands, k·p interpolation between the k-points): 2.7 min on 4 vCPUs (AMD EPYC)."]}}